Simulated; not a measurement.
{"formula": "ThNBr", "space_group": "P4/nmm", "property": "electric field gradients and quadrupole couplings", "method": {"name": "r²SCAN+rVV10", "program": "dft", "known_error": "In our tests on 74 crystals, 83 quadrupole couplings of various elements lay typically 10% from the measured ones, and within 25% four times in five, though small ones can be far off."}, "notes": ["The gradients are for atoms at rest. Vzz is the tensor's principal value of largest size. A coupling is the size of eQVzz/h, for the isotope's tabulated quadrupole moment Q (Stone, IAEA, INDC(NDS)-0833, 2021).", "Spin–orbit coupling is left out, which can move the gradients at and beside Th. In our tests it moved some heavy elements' by next to nothing, and Bi's in Bi₂Se₃ by over half.", "We haven't compared a gradient at Th with measurement, so the known error doesn't cover it.", "The remaining notes are on the crystal's structure and ground state.", "The gap in r²SCAN+rVV10 is typically 20 to 30% too narrow, by our tests."], "caution": "The crystal's structure or ground state is in some doubt; see the notes after the results.", "structure": {"origin_choice": 2, "cell": {"a": 4.093, "c": 7.585}, "sites": [["Th", "2c", 0.25, 0.25, 0.1514], ["N", "2a", 0.75, 0.25, 0], ["Br", "2c", 0.25, 0.25, 0.6334]], "relaxed_in": "r²SCAN+rVV10", "starting_structure": "a calculated one from the Materials Project"}, "values": {"sites": {"Th": {"Vzz_1e21_V_per_m2": 33.4, "asymmetry": 0.0, "isotope": "229Th", "quadrupole_coupling_size_MHz": 2514, "highest_NQR_line_MHz": 754}, "N": {"Vzz_1e21_V_per_m2": 0.59, "asymmetry": 0.0, "isotope": "14N", "quadrupole_coupling_size_MHz": 0.292, "highest_NQR_line_MHz": 0.219}, "Br": {"Vzz_1e21_V_per_m2": -2.4, "asymmetry": 0.0, "Vzz_axis": "along c (towards a neighbouring Th)", "isotope": "79Br", "quadrupole_coupling_size_MHz": 17.9, "highest_NQR_line_MHz": 8.95}}}, "ground_state": {"method": "r²SCAN+rVV10", "program": "dft", "energy_above_hull_meV_per_atom": 0, "magnetic_order": "none"}, "notes_on_the_results": {"notes": ["By Löwdin's projections, Br's p orbital along the axis of Vzz holds 1.80 electrons, and the two across it 1.79 each on average. These counts move charge from anions to cations, so they compare only between sites with like neighbours, and to about 0.03 electron. In our tests an imbalance of under 0.2 electron followed the gradient poorly.", "The remaining notes are on the crystal's structure and ground state.", "The crystal's strongest bonds, judged by their lengths, formed layers before its relaxation, and now form a three-dimensional network."]}, "run_times": {"this_property": ["r²SCAN+rVV10 single point with electric field gradients (6 atoms, 294 k-points): 6 s on 4 vCPUs (AMD EPYC).", "r²SCAN+rVV10 single point (6 atoms, 294 k-points): 9 s on 4 vCPUs (AMD EPYC).", "Together these used 60 vCPU-seconds."]}}